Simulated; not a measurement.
{"formula": "Ir2Al5", "space_group": "Cccm", "property": "Mössbauer parameters", "of": {"nucleus": "193Ir"}, "method": {"name": "r²SCAN", "program": "dft", "known_error": "These runs use's own PAW data, which differ from the ground state's."}, "notes": ["Spin–orbit coupling is left out, which can move the gradients at and beside Ir. In our tests it moved some heavy elements' by next to nothing, and Bi's in Bi₂Se₃ by over half."], "caution": "The crystal's structure or ground state is in some doubt; see the notes after the results.", "structure": {"cell": {"a": 6.457, "b": 12.117, "c": 5.343}, "sites": [["Ir", "8l", 0.2405, 0.3742, 0], ["Al", "4a", 0, 0, 0.25], ["Al", "8h", 0, 0.2356, 0.25], ["Al", "8l", 0.1497, 0.5777, 0]], "relaxed_in": "r²SCAN", "starting_structure": "a calculated one from the Alexandria database"}, "values": {"sites": {"Ir": {"isomer_shift_mm_per_s": 0.69, "quadrupole_splitting_mm_per_s": -1.62, "Vzz_1e21_V_per_m2": -9.58, "asymmetry": 0.77, "Vzz_axis": "at 35° to its shortest bond (to Al)"}}}, "ground_state": {"method": "r²SCAN", "program": "dft", "energy_above_hull_meV_per_atom": 58, "magnetic_order": "none"}, "notes_on_the_results": {"notes": ["The parameters are for atoms at rest. Velocities are for the γ ray of 73 keV. The splitting has the sign of eQVzz, for the ground level's tabulated quadrupole moment Q of +751 mb (Stone, IAEA, INDC(NDS)-0833, 2021).", "By Löwdin's projections in the DFT code, Ir's d orbitals hold 8.22 electrons, and dxy + dx²−y² − (dxz + dyz)/2 − dz² is −0.04, with z along the axis of Vzz. These counts move charge from anions to cations, so they compare only between sites with like neighbours, and to about 0.03 electron. A positive imbalance makes Vzz more positive, but uneven p orbitals, which aren't counted, often outweigh it.", "The isomer shift is against Ir metal, from the density at the nucleus by a straight line that is fitted to the measured shifts of 7 sites. So few sites make the known error itself unsure, and five of them are complex ions, which we calculated in salts of our own choice.", "The remaining notes are on the crystal's structure and ground state.", "The crystal lies 58 meV per atom above another structure of this formula, one built by analogy with a form of Rh₂Al₅, in space group P6_3/mmc."]}, "run_times": {"this_property": ["r²SCAN single point with electric field gradients (14 atoms, 864 k-points): 35 s on 4 vCPUs (Intel Xeon).", "r²SCAN single point with electric field gradients on a coarser k-mesh as a check (14 atoms, 420 k-points): 22 s on 4 vCPUs (Intel Xeon).", "r²SCAN single point (14 atoms, 420 k-points): 6 s on 16 vCPUs (AMD EPYC).", "Together these used 5.4 vCPU-minutes."]}}